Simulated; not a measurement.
{"formula": "YRhSi3", "space_group": "I4mm", "property": "plasma frequency and Fermi velocity", "method": {"name": "r²SCAN", "program": "The DFT code and BoltzTraP2 26.3.1", "known_error": "In our tests on 28 metals, its plasma frequencies missed the measured ones by 13% in the median and were mostly too high, most of all in the magnets Fe and FeSn, at 1.7 and 2.6 times the measured."}, "notes": ["BoltzTraP2 interpolated the bands from 264 irreducible k-points. The sums over the Fermi surface are at 300 K, without spin–orbit coupling. The plasma frequency is Drude's, unscreened. All electrons are taken to have one mean free path λ, which isn't calculated. Correlations that make electrons heavier are left out."], "values": {"plasma_frequency_eV": 4.36, "rms_fermi_velocity_1e5_m_per_s": 6.54, "resistivity_times_mean_free_path_1e-16_ohm_m2": 17.9, "lowest_plasma_frequency_eV": 4.05, "highest_plasma_frequency_eV": 4.51, "resistivity_times_mean_free_path_along_best_axis_1e-16_ohm_m2": 17.4, "resistivity_times_mean_free_path_along_worst_axis_1e-16_ohm_m2": 18.8}, "structure": {"cell": {"a": 4.152, "c": 9.772}, "sites": [["Y", "2a", 0, 0, 0], ["Rh", "2a", 0, 0, 0.3455], ["Si", "2a", 0, 0, 0.5827], ["Si", "4b", 0, 0.5, 0.2337]], "relaxed_in": "r²SCAN", "starting_structure": "a calculated one, made by putting other elements into a structure from the Materials Project or the Crystallography Open Database and relaxing it with the learned potential PET-OMat"}, "ground_state": {"method": "r²SCAN", "program": "dft", "energy_above_hull_meV_per_atom": 14, "magnetic_order": "none"}, "notes_on_the_results": {"notes": ["The plasma frequency is 4.51 eV in the ab plane and 4.05 along c, with a root mean square of 4.36. On their own k-mesh, these sums have 0.29 states per eV and atom at the Fermi level.", "The resistivity times λ is 17.4 × 10⁻¹⁶ Ω m² in the ab plane and 18.8 along c, with a harmonic mean of 17.9."]}, "run_times": {"this_property": ["r²SCAN single point with band energies, 3 runs (5 atoms, 512 k-points): from 14 s (bands at 320 k-points) to 27 s (bands at 264 k-points) on 4 vCPUs (AMD EPYC), summing to 57 s.", "BoltzTraP2, band interpolation and Boltzmann transport, 2 runs (5 atoms): 10 s (3 bands, 89 irreducible k-points) and 12 s (4 bands, 264 irreducible k-points) on 4 vCPUs (AMD EPYC).", "Together these used 5.3 vCPU-minutes."]}}